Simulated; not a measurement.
{"title": "A matched pair for the selective deposition of HfO₂: HfCp(NMe₂)₃, with MeSH as the inhibitor, on Cu(111) and on SiO₂", "precursor": "HfCp(NMe₂)₃ [(cyclopentadienyl)tris(dimethylamido)hafnium]", "inhibitor": "MeSH [methanethiol]", "co-reactant": "H₂O [water]", "series": ["Selective deposition: HfCp(NMe₂)₃ [(cyclopentadienyl)tris(dimethylamido)hafnium], after each inhibitor, on two surfaces. The first is bare Cu(111), and the second is amorphous SiO₂ with 4.1 OH per nm²"], "method": "Plane-wave PAW DFT, on periodic slabs. Learned potentials quenched any glass and proposed the poses and paths, and r²SCAN+rVV10 refined the lowest, so it gives the structures, bond lengths and charges. The other functionals' energies are single points on those structures, with hybrids only where the slab has a gap. A lower pose or path may exist, and only a few sorts of first reaction were searched. On a layer those were up to three sorts at what is left of the surface, and one attack on the inhibitor.", "known_errors": "Such calculations failed our test of whether they predict a measured selectivity. A kinetic rule, which we fixed beforehand, turned their energies into a call of growth on one surface, on the other, or with no selectivity. It was right for 22 of 50 published cases (44%), where always saying “no selectivity” is right for 25. Of the 25 selective cases it got 6 and had 3 backwards, and it called 9 of the other 25 selective. Where all the functionals agreed it was right for 19 of 38. On 24 further cases it got 11, as does that same guess. This tests the slabs, the energies and that rule together, and says nothing of any one energy's accuracy. The simpler comparisons of rates that are given here weren't tested themselves, and neither they nor the methods' agreement should be read as a forecast of whether or where a film grows. Each surface is one small, ideal patch, which is taken to stay as it is. A rate is that of the most reactive site that was found, however scarce, so a face with few such sites can seem as reactive as one with many. Steps, grain boundaries, dirt, later reactions, the precursor's decomposition in the gas and the growth of nuclei are left out, so a ratio of first steps' rates isn't a film's selectivity. This method's transition states missed our check against measurements: r²SCAN+rVV10 put 18 of 19, mostly of small molecules on silicon and metals, lower against the gas than experiments do, and was off by 0.38 eV on average (76% of their mean size, or 3.7 decades in a rate at 250 °C), and rev-vdW-DF2 by 0.30 eV (59%). A second check judged r²SCAN+rVV10's mean errors by pass marks that we fixed beforehand. Its measurements are mostly of small molecules, and its desorptions mostly of weakly bound ones, near 200 K. The 55 free-energy barriers to desorption from metals were 22% off, mostly too high, which passes, but is no better than guessing one value for all (rev-vdW-DF2 was 30% off, mostly too low, and misses). Without Au and Ag r²SCAN+rVV10's error is 32%, which would miss. The 31 on bare oxides and graphite were 18% off, which passes (rev-vdW-DF2 was 29% off, and misses). The 20 prefactors of desorption were 1.5 decades off, mostly too high, which only just passes, but is no better than guessing one value for all. The 16 free-energy barriers to a first reaction on metals were 26% off, mostly too low, which misses (rev-vdW-DF2 was 26% off, mostly too low, and misses). The 14 free-energy barriers to a layer's decomposition on metals were 51% off, mostly too high, which misses, and is no better than guessing one value for all (rev-vdW-DF2 was 50% off, and misses). The worst was four times too high, in a perfect layer that left its fragments no free site, and 3 more layers gave no value. The 10 chances that a precursor reacts at a collision were 4.2 decades off, too high in 8, which misses, and is no better than guessing one value for all (rev-vdW-DF2 was 4.0 decades off, too high in 8, and misses). About half of those references are our estimates from the dose that saturates a face, whereas the calculation is for its best site. The 12 chances that H₂ or CH₄ reacts at a collision with a metal were 1.6 decades off, too high in 12, which passes (rev-vdW-DF2 was 1.0 decades off, too high in 10, and passes). The 43 full layers' densities were 27% off, which misses. On metals the outcome was right for 42 of 43 molecules that react on heating, and 18 of 27 that leave whole, which misses. Another 5 of its slowest cases hadn't ended. No rate was checked for a precursor of Mo, Ru or Hf, on a native oxide, or for any precursor on a layer. The SiO₂ slab isn't in its lowest form. The values here count from the slab as it was prepared, unless they say otherwise.", "definitions": "Energies are electronic ones, in eV, with no zero-point term. A binding energy, a top and a reaction energy count from the surface and the molecule apart, and are negative where they lie lower. A reaction's top is its highest saddle, or what stands in for one, and its products may lie higher still. Its barrier is that top above the whole molecule's bound state, as it's given. No barrier was searched between that state and the gas or a path's start, so the desorption barrier is taken as the binding's size. A reaction's values are those of the site where its path was followed, and its product may lie lower at another. A table of the fastest reaction's rates takes each method's own fastest at each temperature. But on a layer each reaction's way in from the gas was followed too, and gives the top where it's the harder step. A layer's loss counts from the intact layer, with any co-reactant apart. It's that of one of the better-held molecules, so a weaker one may go sooner, and the last ones later. A method that has no value for it is given r²SCAN+rVV10's in the fates. Those and the uptakes are a freshly dosed layer's, before any co-reactant. A star marks what is bound to the surface, and ·H a molecule or ligand that has taken up a hydrogen.", "rates": {"about": "Rates are by transition-state theory, from each named method's energies on r²SCAN+rVV10's structures, with a value for each temperature. The spread is the range of the methods' logarithms. rev-vdW-DF2 and optB88-vdW are close kin, so their agreement shows little. Gases are ideal, with their translation, rigid rotation, symmetry number and spin. Calculated vibrations are r²SCAN+rVV10's harmonic ones, of the whole molecule and of the surface's light atoms that it engages. A small imaginary one counts as real, and any under 50 cm⁻¹ is raised to that. Estimated vibrations come from a rule of ours, which turns a gas's rigid motions into soft vibrations and is fitted to calculated ones, so their prefactors are only typical ones. On 919 calculated states, most of them outside that fit, it misses the free energy's thermal part by 12% on average (about 13-fold in a rate at 280 °C), and by far more with bulky ligands, so it's shifted to match a like calculated state where there is one. For a bulky precursor that is bonded or reacting on an insulator's layer, that shift instead comes from fits of ours to how tightly its structure is held, made on about 4,000 calculated states. With each face left out in turn, they miss those states' thermal part by 5% on average (about threefold in a rate at 250 °C). They're less sure in the most crowded states, and at a top that is no saddle. On a conductor's layer the same fits are used, and are less sure, since they were made on insulators. They're corrected there by half of their mean miss on the clean face, for that precursor or else for others. Every site is taken to cover 0.2 nm², to match the calculated one, to ignore its neighbours and to trap each molecule that strikes it while it's empty. Desorption follows from that by detailed balance. “At once” marks a constant over kT/h, about 10¹³ s⁻¹, where this theory fails and no spread is given. A reaction's rate is how fast an unreacted site is converted for good, if that were its only reaction. A product can fall back until its by-product leaves, or until a further step uses it up, which is assumed to take a second. Only the time that a site spends unreacted is counted, so a rate can exceed that step's. A layer's group that leaves as a molecule counts as lost only once it's in the gas. An H atom that splits off an arriving molecule on a metal is assumed not to return. The rate includes the wait for a molecule, so it can't exceed the collisions, and methods that all reach that limit may still differ on the barrier. Tunnelling, other conformers and a weakly bound molecule's free gliding are left out, so the spread isn't the whole error. These are single steps on an ideal face, and not rates of growth.", "celsius": [150, 250, 350], "pressures_Pa": {"precursor": 10, "inhibitor": 100, "co-reactant": 100}}, "surfaces": {"Cu(111)": {"is": "bare Cu(111)", "work_function_eV": {"r²SCAN+rVV10": 4.93}}, "SiO₂": {"is": "amorphous SiO₂ with 4.1 OH per nm²", "note": "This is one patch of 1.5 nm² of one glass, whose sites differ from each other and from other patches'. It has strained small rings, and hollows about 5 Å deep.", "slab's_band_edges_from_the_vacuum_eV": {"r²SCAN+rVV10": {"highest_filled": -8.15, "lowest_empty": -1.93}, "HSE06-D3(BJ)": {"highest_filled": -9.09, "lowest_empty": -1.75}}}}, "precursor_on_the_clean_surfaces": {"Cu(111)": {"cell": "0.88 nm², 64 atoms before the gas, 4×4 k-points and 510 eV", "doubts": ["Some of these results are doubtful; see the notes after them."], "whole_molecule": {"held_by": "3 bonds between its N and the face's Cu and 3 bonds between its Hf and the face's Cu", "shortest_distances_Å": {"its N to the face's Cu": 2.24, "its Hf to the face's Cu": 3.09}, "its_most_stretched_bond": "Hf–N, by 4%", "bader_charge_of_the_bound_molecule_e": 0.0, "binding_energy_eV": {"r²SCAN+rVV10": -1.37, "rev-vdW-DF2": -0.8, "optB88-vdW": -1.01, "spread": "0.57 eV (42%)"}, "vibrations": "calculated", "desorption": {"log10_prefactor_per_second_at_250_C": 21.4, "log10_rate_constant_per_second": {"r²SCAN+rVV10": [5.9, 8.9, 10.8], "rev-vdW-DF2": [12.6, "at once", "at once"], "optB88-vdW": [10.1, 12.3, "at once"], "spread": [6.7, null, null]}}}, "fastest_reaction_by_r²SCAN+rVV10_at_250_C": {"equation": "HfCp(NMe₂)₃ → C₁₁H₂₂HfN₃* + H*, by C–H scission", "doubts": ["Some of these results are doubtful; see the notes after them."], "sort": "scission of one of its C–H bonds", "lengths_at_its_top_Å": {"C–H, parting": 1.83}, "bader_charge_of_the_gas's_atoms_at_its_end_e": 0.03, "barrier_eV": {"r²SCAN+rVV10": 0.72, "rev-vdW-DF2": 0.46, "optB88-vdW": 0.47, "spread": "0.26 eV (36%)"}, "reaction_energy_eV": {"r²SCAN+rVV10": -0.87, "rev-vdW-DF2": -0.5, "optB88-vdW": -0.7, "spread": "0.37 eV (43%)"}, "vibrations": "calculated", "log10_prefactor_per_second_at_250_C": 15.0, "notes_on_the_results": {"doubts": ["By r²SCAN+rVV10 at 250 °C its H could return within a second, so its rate holds only if that H is carried off."]}}, "log10_rate_of_the_fastest_reaction_per_site_per_second": {"r²SCAN+rVV10": [4.1, 3.9, 3.3], "rev-vdW-DF2": [2.5, 1.6, 0.9], "optB88-vdW": [4.0, 3.3, 2.5], "spread": [1.6, 2.3, 2.4]}, "other_reactions": [{"equation": "HfCp(NMe₂)₃ → Hf(C₅H₅)(NMe₂)₂* + NMe₂*", "doubts": ["Some of these results are doubtful; see the notes after them."], "r²SCAN+rVV10": {"reaction_energy_eV": -1.3}, "notes_on_the_results": {"doubts": ["At 250 °C its product mostly falls back.", "On its path the molecule comes near its periodic image, so the values include that contact."]}}, {"equation": "HfCp(NMe₂)₃ → Hf(NMe₂)₃* + C₅H₅*", "doubts": ["Some of these results are doubtful; see the notes after them."], "r²SCAN+rVV10": {"reaction_energy_eV": -1.75}, "notes_on_the_results": {"doubts": ["Another proposed path, which might be lower, came to nothing in DFT.", "On its path the molecule comes near its periodic image, so the values include that contact.", "Its reaction energy is that of a lower form of the product, to which no way was calculated."]}}], "notes_on_the_results": {"doubts": ["The bound molecule comes within 2.3 Å of its periodic image, so its energy includes that contact."]}}, "SiO₂": {"cell": "1.45 nm², 101 atoms before the gas, 1×1 k-points and 540 eV", "doubts": ["Some of these results are doubtful; see the notes after them."], "whole_molecule": {"held_by": "1 hydrogen bond between its N and the face's H", "shortest_distances_Å": {"its N to the face's H": 1.6}, "its_most_stretched_bond": "Hf–N, by 5%", "bader_charge_of_the_bound_molecule_e": 0.15, "binding_energy_eV": {"r²SCAN+rVV10": -1.3, "rev-vdW-DF2": -1.15, "optB88-vdW": -1.51, "HSE06-D3(BJ)": -1.37, "ωB97M-V": -1.32, "spread": "0.36 eV (28%)"}, "vibrations": "calculated", "desorption": {"log10_prefactor_per_second_at_250_C": 20.6, "log10_rate_constant_per_second": {"r²SCAN+rVV10": [6.2, 9.0, 10.9], "rev-vdW-DF2": [8.0, 10.4, 12.0], "optB88-vdW": [3.7, 6.9, 9.1], "HSE06-D3(BJ)": [5.4, 8.3, 10.3], "ωB97M-V": [6.0, 8.8, 10.7], "spread": [4.3, 3.5, 2.9]}}}, "fastest_reaction_by_r²SCAN+rVV10_at_250_C": {"equation": "O–H* + HfCp(NMe₂)₃ → O–Hf(C₅H₅)(NMe₂)₂* + HNMe₂", "sort": "exchange of its NMe₂ with the face's O–H", "lengths_at_its_top_Å": {"O–H, parting": 1.85, "H–N, forming": 1.02, "Hf–O, forming": 2.92}, "barrier_eV": "Its top lies below the bound state that is given.", "reaction_energy_with_the_by_product_in_the_gas_eV": {"r²SCAN+rVV10": -1.74, "rev-vdW-DF2": -1.66, "optB88-vdW": -1.95, "HSE06-D3(BJ)": -1.9, "ωB97M-V": -1.85, "spread": "0.29 eV (17%)"}, "desorption_barrier_of_the_by_product_eV": {"r²SCAN+rVV10": 0.58, "rev-vdW-DF2": 0.46, "optB88-vdW": 0.57, "HSE06-D3(BJ)": 0.44, "ωB97M-V": 0.62, "spread": "0.18 eV (31%)"}, "vibrations": "calculated"}, "log10_rate_of_the_fastest_reaction_per_site_per_second": {"r²SCAN+rVV10": [4.1, 4.1, 4.0], "rev-vdW-DF2": [4.1, 4.1, 4.0], "optB88-vdW": [4.1, 4.1, 4.0], "HSE06-D3(BJ)": [4.1, 4.1, 4.0], "ωB97M-V": [4.1, 4.1, 4.0], "spread": [0.0, 0.0, 0.0]}, "other_reactions": [{"equation": "O–H* + HfCp(NMe₂)₃ → O–Hf(NMe₂)₃* + CpH", "doubts": ["Some of these results are doubtful; see the notes after them."], "r²SCAN+rVV10": {"reaction_energy_with_the_by_product_in_the_gas_eV": -0.67}, "notes_on_the_results": {"doubts": ["Another proposed path, which might be lower, came to nothing in DFT."]}}], "notes_on_the_results": {"doubts": ["One of its paths starts from a minimum at about -1.8 eV in r²SCAN+rVV10, which lies below the bound molecule but wasn't counted as whole. A molecule that settles there is held more firmly, and may face higher barriers, than is given."]}}}, "inhibitor_on_the_clean_surfaces": {"Cu(111)": {"cell": "0.88 nm², 64 atoms before the gas, 4×4 k-points and 510 eV", "whole_molecule": {"held_by": "1 bond between its S and the face's Cu", "shortest_distances_Å": {"its S to the face's Cu": 2.33}, "bader_charge_of_the_bound_molecule_e": 0.09, "binding_energy_eV": {"r²SCAN+rVV10": -0.86, "rev-vdW-DF2": -0.69, "optB88-vdW": -0.71, "spread": "0.17 eV (20%)"}, "vibrations": "calculated", "desorption": {"log10_prefactor_per_second_at_250_C": 16.0, "log10_rate_constant_per_second": {"r²SCAN+rVV10": [6.9, 8.7, 9.8], "rev-vdW-DF2": [9.0, 10.3, 11.2], "optB88-vdW": [8.7, 10.1, 11.0], "spread": [2.1, 1.6, 1.4]}}}, "fastest_reaction_by_r²SCAN+rVV10_at_250_C": {"equation": "MeSH → SMe* + H*, by S–H scission", "doubts": ["Some of these results are doubtful; see the notes after them."], "sort": "scission of its S–H bond", "lengths_at_its_top_Å": {"S–H, parting": 1.68}, "bader_charge_of_the_gas's_atoms_at_its_end_e": -0.65, "barrier_eV": {"r²SCAN+rVV10": 0.41, "rev-vdW-DF2": 0.47, "optB88-vdW": 0.55, "spread": "0.14 eV (34%)"}, "vibrations": "calculated", "log10_prefactor_per_second_at_250_C": 13.0, "notes_on_the_results": {"doubts": ["By r²SCAN+rVV10 at 250 °C its H could return within a second, so its rate holds only if that H is carried off."]}}, "log10_rate_of_the_fastest_reaction_per_site_per_second": {"r²SCAN+rVV10": [5.6, 5.5, 5.4], "rev-vdW-DF2": [5.2, 4.7, 4.4], "optB88-vdW": [4.6, 4.2, 3.9], "spread": [1.0, 1.3, 1.5]}, "other_reactions": [{"equation": "MeSH → CH₃S* + H*, by C–H scission"}]}, "SiO₂": {"cell": "1.45 nm², 101 atoms before the gas, 1×1 k-points and 540 eV", "whole_molecule": {"held_by": "2 hydrogen bonds between its S and the face's H", "shortest_distances_Å": {"its S to the face's H": 2.36}, "bader_charge_of_the_bound_molecule_e": 0.07, "binding_energy_eV": {"r²SCAN+rVV10": -0.67, "rev-vdW-DF2": -0.67, "optB88-vdW": -0.79, "HSE06-D3(BJ)": -0.76, "ωB97M-V": -0.65, "spread": "0.14 eV (21%)"}, "vibrations": "calculated", "desorption": {"log10_prefactor_per_second_at_250_C": 15.5, "log10_rate_constant_per_second": {"r²SCAN+rVV10": [8.9, 10.2, 11.0], "rev-vdW-DF2": [8.9, 10.2, 11.1], "optB88-vdW": [7.5, 9.1, 10.1], "HSE06-D3(BJ)": [7.8, 9.3, 10.3], "ωB97M-V": [9.1, 10.4, 11.2], "spread": [1.6, 1.3, 1.1]}}}, "fastest_reaction_by_r²SCAN+rVV10_at_250_C": {"equation": "OH* + MeSH → SMe* + H₂O", "sort": "condensation of its S–H with the face's O–H group", "lengths_at_its_top_Å": {"S–H, parting": 1.8, "O–H, parting": 1.12, "Si–S, forming": 2.46, "H–O, forming": 1.06}, "barrier_eV": {"r²SCAN+rVV10": 1.75, "rev-vdW-DF2": 1.71, "optB88-vdW": 1.85, "HSE06-D3(BJ)": 1.87, "ωB97M-V": 2.0, "spread": "0.29 eV (17%)"}, "reaction_energy_with_the_by_product_in_the_gas_eV": {"r²SCAN+rVV10": 0.76, "rev-vdW-DF2": 0.68, "optB88-vdW": 0.66, "HSE06-D3(BJ)": 0.65, "ωB97M-V": 0.76, "spread": "0.11 eV (14%)"}, "desorption_barrier_of_the_by_product_eV": {"r²SCAN+rVV10": 0.44, "rev-vdW-DF2": 0.37, "optB88-vdW": 0.46, "HSE06-D3(BJ)": 0.38, "ωB97M-V": 0.41, "spread": "0.09 eV (20%)"}, "vibrations": "calculated", "log10_prefactor_per_second_at_250_C": 10.8}, "log10_rate_of_the_fastest_reaction_per_site_per_second": {"r²SCAN+rVV10": [-12.3, -9.9, -8.2], "rev-vdW-DF2": [-11.8, -9.5, -7.8], "optB88-vdW": [-12.1, -9.7, -8.0], "HSE06-D3(BJ)": [-12.6, -10.1, -8.4], "ωB97M-V": [-14.2, -12.5, -10.4], "spread": [2.4, 3.0, 2.6]}, "other_reactions": [{"equation": "MeSH → SMe* + H*, by S–H scission, opening one of the face's Si–O bonds", "notes_on_the_results": {"doubts": ["At 250 °C its product mostly falls back.", "A path with a saddle 0.29 eV lower was passed over, for its poorer product or its other stages."]}}]}}, "inhibitor_layers": {"Cu(111)": {"form": "a layer of CH₃S from MeSH, held by S–Cu bonds (MeSH → CH₃S* + ½ H₂)", "molecules_in_the_cell": 9, "molecules_per_nm2": 6.1, "height_Å": 4.1, "bonds_to_the_face": {"S–Cu": {"for_each_molecule": 2.7, "mean_Å": 2.31}}, "share_of_the_face_hidden_from_above": 0.96, "widest_opening_from_above_Å": 0.6, "widest_opening_with_one_missing_Å": 2.9, "energy_of_adding_the_first_eV": {"r²SCAN+rVV10": -1.26, "rev-vdW-DF2": -0.99, "optB88-vdW": -0.99, "spread": "0.27 eV (21%)"}, "loss_by_heat": {"equation": "CH₃S* → CH₃* + S*", "doubts": ["Some of these results are doubtful; see the notes after them."], "top_eV": {"r²SCAN+rVV10": 1.35, "rev-vdW-DF2": 1.27, "optB88-vdW": 1.28, "spread": "0.08 eV (6%)"}, "reaction_energy_eV": {"r²SCAN+rVV10": 0.41, "rev-vdW-DF2": 0.56, "optB88-vdW": 0.63, "spread": "0.22 eV (54%)"}, "vibrations": "calculated and estimated", "log10_rate_of_crossing_its_top_per_molecule_per_second": {"r²SCAN+rVV10": [-2.7, 0.2, 2.2], "rev-vdW-DF2": [-1.9, 0.9, 2.8], "optB88-vdW": [-2.0, 0.8, 2.8], "spread": [0.8, 0.7, 0.6]}, "notes_on_the_results": {"doubts": ["By r²SCAN+rVV10 at 250 °C its product mostly falls back, so its rate of crossing is an upper limit on its decomposing by this path.", "In CH₃S* → CH₃* + S* nothing was followed to the gas. Its products lie where the path ended, which may be far above their lowest places. So the molecule may decompose nearly as fast as it crosses that top."]}}, "loss_by_H₂O": {"equation": "CH₃S* + H₂O → MeSH + OH*", "doubts": ["Some of these results are doubtful; see the notes after them."], "top_eV": {"r²SCAN+rVV10": 0.62, "rev-vdW-DF2": 0.69, "optB88-vdW": 0.62, "spread": "0.07 eV (11%)"}, "reaction_energy_with_the_by_product_in_the_gas_eV": {"r²SCAN+rVV10": 1.05, "rev-vdW-DF2": 1.04, "optB88-vdW": 0.99, "spread": "0.06 eV (6%)"}, "vibrations": "calculated", "log10_rate_per_molecule_per_second": {"r²SCAN+rVV10": [-5.4, -4.0, -3.1], "rev-vdW-DF2": [-6.4, -4.7, -3.7], "optB88-vdW": [-5.3, -4.0, -3.1], "spread": [1.1, 0.7, 0.6]}, "notes_on_the_results": {"doubts": ["Another proposed path, which might be lower, came to nothing in DFT.", "A stretch of its way has no located saddle, and a higher one may lie there."]}}}, "SiO₂": {"no_layer": "No layer was built, since by r²SCAN+rVV10 the whole molecule leaves within a second even at 100 °C, and no reaction that was found would leave a lasting product within an hour at 1 kPa and up to 400 °C."}}, "precursor_on_a_full_layer": {"Cu(111)": {"note": "These take the layer as given, though r²SCAN+rVV10 doesn't show it to stay at 250 or 350 °C.", "cell": "1.48 nm², with 153 atoms in the slab and its layer, 2×2 k-points and a cutoff of 510 eV", "not_searched": ["The clean face's reaction HfCp(NMe₂)₃ → Hf(NMe₂)₃* + C₅H₅* wasn't searched here.", "The products of scission of its Hf–NMe₂ bond didn't keep their bonds as DFT relaxed them."], "whole_molecule": {"held_by": "no bond or hydrogen bond, going by distances", "shortest_distances_Å": {"its Hf to an inhibitor's H": 2.98}, "height_of_its_Hf_above_the_undisturbed_layer's_highest_heavy_atom_Å": 3.6, "bader_charge_of_the_bound_molecule_e": 0.01, "binding_energy_eV": {"r²SCAN+rVV10": -0.75, "rev-vdW-DF2": -0.63, "optB88-vdW": -0.93, "spread": "0.30 eV (40%)"}, "vibrations": "estimated", "desorption": {"log10_prefactor_per_second_at_250_C": 19.1, "log10_rate_constant_per_second": {"r²SCAN+rVV10": [11.5, 13.0, "at once"], "rev-vdW-DF2": [12.9, "at once", "at once"], "optB88-vdW": [9.4, 11.3, 12.5], "spread": [3.5, null, null]}}}, "fastest_reaction_by_r²SCAN+rVV10_at_250_C": {"equation": "HfCp(NMe₂)₃ → C₁₁H₂₂HfN₃* + H*, by C–H scission", "doubts": ["Some of these results are doubtful; see the notes after them."], "sort": "scission of one of its C–H bonds", "lengths_at_its_top_Å": {"C–H, parting": 1.86}, "barrier_eV": {"r²SCAN+rVV10": 2.2, "rev-vdW-DF2": 2.22, "optB88-vdW": 2.26, "spread": "0.06 eV (3%)"}, "top_eV": {"r²SCAN+rVV10": 1.45, "rev-vdW-DF2": 1.59, "optB88-vdW": 1.33, "spread": "0.26 eV (18%)"}, "reaction_energy_eV": {"r²SCAN+rVV10": 0.61, "rev-vdW-DF2": 0.72, "optB88-vdW": 0.46, "spread": "0.26 eV (43%)"}, "vibrations": "estimated", "log10_prefactor_per_second_at_250_C": 11.8, "notes_on_the_results": {"doubts": ["By r²SCAN+rVV10 at 250 °C its H could return within a second, so its rate holds only if that H is carried off.", "The search moved inhibitors by up to 1.7 Å across the face, and the energies include that. No barrier to those moves was calculated, so the layer may block more than this shows.", "Other bonds changed too, or an inhibitor was pushed up, and the energies include that."]}}, "log10_rate_of_the_fastest_reaction_per_site_per_second": {"r²SCAN+rVV10": [-20.3, -17.1, -14.9], "rev-vdW-DF2": [-21.9, -18.4, -16.0], "optB88-vdW": [-18.9, -16.0, -14.0], "spread": [3.0, 2.4, 2.0]}, "other_reactions": [{"equation": "[CH₃S]* + HfCp(NMe₂)₃ → NMe₂* + [CH₃S]Hf(C₅H₅)(NMe₂)₂, where the inhibitor's group is in square brackets", "doubts": ["Some of these results are doubtful; see the notes after them."], "notes_on_the_results": {"doubts": ["No path was found.", "The potential's only paths drew an inhibitor or the face's own atom out through the layer, bonded two inhibitors, or moved a ligand within the precursor."]}}]}}, "precursor_on_a_layer_with_one_molecule_missing": {"Cu(111)": {"note": "These take the layer as given, though r²SCAN+rVV10 doesn't show it to stay at 250 or 350 °C.", "cell": "1.48 nm², with 148 atoms in the slab and its layer, 2×2 k-points and a cutoff of 510 eV", "not_searched": ["The clean face's reaction HfCp(NMe₂)₃ → Hf(NMe₂)₃* + C₅H₅* wasn't searched here."], "whole_molecule": {"held_by": "no bond or hydrogen bond, going by distances", "shortest_distances_Å": {"its Hf to an inhibitor's H": 2.96}, "height_of_its_Hf_above_the_undisturbed_layer's_highest_heavy_atom_Å": 3.3, "bader_charge_of_the_bound_molecule_e": 0.01, "binding_energy_eV": {"r²SCAN+rVV10": -0.89, "rev-vdW-DF2": -0.77, "optB88-vdW": -1.07, "spread": "0.30 eV (34%)"}, "vibrations": "estimated", "desorption": {"log10_prefactor_per_second_at_250_C": 19.1, "log10_rate_constant_per_second": {"r²SCAN+rVV10": [9.9, 11.7, 12.8], "rev-vdW-DF2": [11.3, 12.8, "at once"], "optB88-vdW": [7.7, 9.9, 11.4], "spread": [3.6, 2.9, null]}}}, "fastest_reaction_by_r²SCAN+rVV10_at_250_C": {"equation": "HfCp(NMe₂)₃ → C₁₁H₂₂HfN₃* + H*, by C–H scission", "doubts": ["Some of these results are doubtful; see the notes after them."], "sort": "scission of one of its C–H bonds", "lengths_at_its_top_Å": {"C–H, parting": 1.83}, "barrier_eV": {"r²SCAN+rVV10": 0.92, "rev-vdW-DF2": 1.02, "optB88-vdW": 1.06, "spread": "0.14 eV (15%)"}, "top_eV": {"r²SCAN+rVV10": 0.04, "rev-vdW-DF2": 0.25, "optB88-vdW": -0.01, "spread": "0.26 eV"}, "vibrations": "estimated", "log10_prefactor_per_second_at_250_C": 12.4, "notes_on_the_results": {"doubts": ["By r²SCAN+rVV10 at 250 °C its H could return within a second, so its rate holds only if that H is carried off.", "Its saddle wasn't followed down to the reactants and the products.", "Its product has a HfC₁₁H₂₂N₃ with no bond to the face or the layer. Whether that would stay wasn't calculated.", "The search moved inhibitors by up to 1.8 Å across the face, and the energies include that. No barrier to those moves was calculated, so the layer may block more than this shows."]}}, "log10_rate_of_the_fastest_reaction_per_site_per_second": {"r²SCAN+rVV10": [-3.0, -3.0, -3.0], "rev-vdW-DF2": [-5.6, -5.1, -4.7], "optB88-vdW": [-2.5, -2.6, -2.6], "spread": [3.1, 2.5, 2.1]}, "other_reactions": [{"equation": "HfCp(NMe₂)₃ → Hf(C₅H₅)(NMe₂)₂* + NMe₂*", "doubts": ["Some of these results are doubtful; see the notes after them."], "r²SCAN+rVV10": {"top_eV": 0.81}, "notes_on_the_results": {"doubts": ["At 250 °C its product mostly falls back.", "Its saddle wasn't followed down to the reactants and the products.", "The search moved inhibitors by up to 1.7 Å across the face, and the energies include that. No barrier to those moves was calculated, so the layer may block more than this shows."]}}, {"equation": "[CH₃S]* + HfCp(NMe₂)₃ → NMe₂* + [CH₃S]Hf(C₅H₅)(NMe₂)₂, where the inhibitor's group is in square brackets", "doubts": ["Some of these results are doubtful; see the notes after them."], "r²SCAN+rVV10": {"top_eV": 0.63, "reaction_energy_with_the_by_product_in_the_gas_eV": 0.82}, "notes_on_the_results": {"doubts": ["The surface without what leaves was built afresh from the undisturbed layer, which gave a lower form than the search's own. No path to that form was searched."]}}]}}, "comparison": {"about": "These are calculated steps on ideal slabs, and no forecast of whether or where a film grows, even where the methods agree. A rule that we built on such steps called 22 of 50 published cases of selective deposition rightly (44%), where always saying “no selectivity” gets 25. What follows comes from the same states as the rates above. The precursor's uptake is how often an empty site gains it for at least a second. Where the bound molecule stays that long, every collision is assumed to count, less any that a calculated saddle before that state turns back. Otherwise it's the collisions times the chance of its likeliest reaction that leaves its central atom there. It has a range where a product can fall back or carry that atom off, or where the whole molecule, if it ignored its neighbours, would fill most sites but leaves within a second, as the further step that uses that state up takes a second or no time. Where r²SCAN+rVV10 has a by-product leave within that second, its calculated exit is the further step, and gives no range. By our own criterion the inhibitor stays where a lone molecule takes the layer's form within 100 s at 100 Pa, and then can't return to the gas within a second. A form that loses an H to a metal, or an acidic one to a bare metallic nitride's N or a metal's adsorbed O (whose hop to the metal is assumed), stays instead unless it's over 0.2 eV uphill in free energy, with that H adsorbed or gone as H₂ at 0.1 Pa, and always where we lack the H's energy. The layer is then taken to be complete, unless heat removes one of its molecules, or takes one over the top of a scission on a metal (other than a β hydrogen's), within a second, which may only thin it, and the precursor then has no rate. Nor has it where a form that wouldn't last crosses such a top, or loses one of two fragments other than H, sooner than it returns to the gas. Otherwise, where no form stays the surface is taken to be clean, though a few molecules may still break there, and where only another form does, whose layer wasn't calculated, the precursor has no rate. A layer is full by our own cut-off on what a further molecule gains, and a missing molecule's site is as it was before the inhibitor came. Further bonds, cross-links and reactions of a molecule's leftover ligands are left out, and only a few sorts of loss were searched. A form that has given off a by-product is assumed not to return, though on a hydroxylated oxide it might, by taking a neighbouring OH's proton.", "the_inhibitor's_fate": {"Cu(111)": {"r²SCAN+rVV10": ["stays", "thins or decomposes", "thins or decomposes"], "rev-vdW-DF2": ["stays", "thins or decomposes", "thins or decomposes"], "optB88-vdW": ["stays", "thins or decomposes", "thins or decomposes"]}, "SiO₂": {"r²SCAN+rVV10": ["reacts too slowly to stay", "reacts too slowly to stay", "reacts too slowly to stay"], "rev-vdW-DF2": ["reacts too slowly to stay", "reacts too slowly to stay", "reacts too slowly to stay"], "optB88-vdW": ["reacts too slowly to stay", "reacts too slowly to stay", "reacts too slowly to stay"], "HSE06-D3(BJ)": ["reacts too slowly to stay", "reacts too slowly to stay", "reacts too slowly to stay"], "ωB97M-V": ["reacts too slowly to stay", "reacts too slowly to stay", "reacts too slowly to stay"]}}, "log10_of_the_precursor's_uptake_on_Cu(111)_over_that_on_SiO₂": {"without the inhibitor": {"r²SCAN+rVV10": [0.0, -0.1, -0.8], "rev-vdW-DF2": [-1.6, -2.5, -3.1], "optB88-vdW": [-0.1, -0.8, -1.6], "spread": [1.6, 2.4, 2.3]}}, "at_250_C": {"the inhibitor": "By r²SCAN+rVV10, on Cu(111) the inhibitor thins or decomposes, and on SiO₂ it reacts too slowly to stay. On Cu(111) the layer's form lasts only if the H that it loses is carried off. On Cu(111) heat breaks up a better-held molecule of the layer in very roughly 10^0 s (CH₃S* → CH₃* + S*, +0.4 eV), though its fragments may rejoin. What that leaves can differ from the calculated gap.", "without the inhibitor": "By r²SCAN+rVV10, on Cu(111) the precursor is taken up by reacting (HfCp(NMe₂)₃ → C₁₁H₂₂HfN₃* + H*, by C–H scission), at about 10^4 s⁻¹. On Cu(111) that holds only if the H that it loses doesn't return, which is unlikely unless it reacts further, as the step is uphill in free energy even with that H gone as H₂. On SiO₂ the precursor is taken up by reacting (O–H* + HfCp(NMe₂)₃ → O–Hf(C₅H₅)(NMe₂)₂* + HNMe₂), at about 10^4 s⁻¹. Its calculated uptake is within tenfold on the two by r²SCAN+rVV10 and optB88-vdW, but at least tenfold faster on SiO₂ by rev-vdW-DF2. It's over 1 s⁻¹ on both by all 3 methods."}}, "run_times": {"about": "Measured hours of all the calculations that this pair draws on, most of which other records share. A card is a GPU.", "programs": ["dft", "dft", "PET-MAD-S 1.6.0", "dft-python", "simple-dftd3 1.7"], "r²SCAN+rVV10": {"core_hours": 2213.67, "card_hours": 0.39}, "rev-vdW-DF2": {"core_hours": 237.05}, "optB88-vdW": {"core_hours": 198.37}, "HSE06-D3(BJ)": {"core_hours": 3.29, "card_hours": 0.12}, "ωB97M-V": {"core_hours": 18.54, "card_hours": 0.25}, "searches, and other runs": {"core_hours": 799.84, "card_hours": 0.3}}}